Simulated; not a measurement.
{"formula": "Cu3Al", "space_group": "Pmmn", "property": "dilute substitutional solute", "of": {"solute": "Sn"}, "method": {"name": "r²SCAN supercell, relaxed in a fixed cell and corrected for its strain", "program": "dft", "known_error": "In pure non-magnetic metals, plain r²SCAN missed 22 measured heats of solution by 0.13 eV on average and up to 0.5, 32 changes of volume by 0.6 Å³ and up to 3.8, with transition metals' the worst, and 18 bindings with a vacancy by 0.07 eV and up to 0.2, and all three heats at saturation were 0.3 to 0.7 eV too high; no compound was checked."}, "notes": ["One atom of Sn took the place of one of Al or Cu in a supercell of 64 atoms that repeats every 9.8 Å, and the atoms were relaxed in the fixed cell. Each of three unlike sites was calculated.", "An element's sites are numbered in the order in which the structure lists them."], "structure": {"origin_choice": 2, "cell": {"a": 4.189, "b": 5.119, "c": 4.492}, "sites": [["Cu", "2a", 0.25, 0.25, 0.1661], ["Cu", "4e", 0.25, 0.0009, 0.6627], ["Al", "2b", 0.25, 0.75, 0.1632]], "relaxed_in": "r²SCAN", "starting_structure": "a calculated one from the Materials Project"}, "values": {"replaces": "Al", "heat_of_solution_from_its_element_eV": 0.51, "chemical_potential_of_the_replaced_atom_for_that_heat_from_its_element_eV": -0.69, "heat_of_solution_at_saturation_eV": 0.51, "change_of_volume_Å3_per_solute_atom": 8.1}, "ground_state": {"method": "r²SCAN", "program": "dft", "energy_above_hull_meV_per_atom": 0, "magnetic_order": "none"}, "notes_on_the_results": {"notes": ["Its heat of solution on Al is 0.51 eV, counted from grey Sn (space group Fd-3m). That is for the growth of the host that favours the solute most, with a chemical potential, counted from the element at 0 K, of −0.69 eV for Al, in equilibrium with solid Cu₁₀Al₃ (structure by analogy). The heat would be 1.28 eV on Cu2 and 1.37 eV on Cu1, in the growth that favours each. So those differences needn't be site preferences. The Sn prefers the site of Al to that of Cu2 by 0.80 eV where the host is grown poorest in Al, and the site of Al to that of Cu2 by 0.67 eV where it is poorest in Cu. None of the compounds of Sn that were calculated would form first in that growth, so the heat at saturation is the same. The higher the heat at saturation, the less dissolves. r²SCAN puts grey tin about 0.1 eV too low beside the metal, which raises a heat that is counted from it.", "With the Sn on Al, relaxing moves the nearest atoms: 12 Cu by 0.07 Å outwards. The Sn stays on the site, and as nearest neighbours has 12 Cu at 2.62 to 2.66 Å. By the cell's stress and the host's bulk modulus, each atom of Sn would swell the crystal by 8.1 Å³, or 67% of a mean atom's volume. For the fixed cell's strain, 0.03 eV has been taken off its energy there. For a large misfit, larger cells changed the heats by up to 0.2 eV in our three tests, and may change them by more. This state has no moments, and no run started with one on the solute.", "On Cu2 the Sn would change the volume by +12.4 Å³, and has 8 Cu at 2.60 to 2.65 Å and 4 Al at 2.73 to 2.79 Å. On Cu1 it would change the volume by +12.5 Å³, and has 8 Cu at 2.61 to 2.68 Å and 4 Al at 2.71 to 2.76 Å.", "No site between the atoms was calculated. Each cell was relaxed again after the Sn had been pushed 0.3 Å off its place, so that no symmetry could hold it. That gained no more than 0.02 eV. A lower form may still have been missed. Zero-point motion and the entropy of vibrations are left out."]}, "run_times": {"this_property": ["Choice of a supercell: 3 s on 16 vCPUs (AMD EPYC).", "r²SCAN single point (8 atoms, 1,728 k-points): 33 s on 4 vCPUs (Intel Xeon 6975P-C).", "r²SCAN single point, 6 runs: from 13 s (8 atoms, 1,728 k-points) to 3.5 min (64 atoms, 6×6×6 k-mesh) on 16 vCPUs (AMD EPYC), summing to 8.9 min.", "r²SCAN single point, 2 runs (64 atoms, 6×6×6 k-mesh): 8 to 9 s each on one H100 GPU.", "r²SCAN relaxation in a fixed cell, 6 runs (64 atoms, 3×3×3 k-mesh): from 42 s to 2.5 min (both of those: 5 steps) on 16 vCPUs (AMD EPYC), summing to 9.1 min.", "r²SCAN relaxation in a fixed cell (64 atoms, 3×3×3 k-mesh, 4 steps): 2.8 min on 4 vCPUs (Intel Xeon 6975P-C).", "r²SCAN relaxation in a fixed cell, 2 runs (64 atoms, 3×3×3 k-mesh): 5 s (5 steps) and 5 s (4 steps) on one H100 GPU.", "Together these used 5.0 vCPU-hours and 27 s of an H100.", "Its runs, timed or not, include those on the perfect crystal, but not any shared ones behind its elements' energies and its competing phases."]}}